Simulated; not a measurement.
{"formula": "Sc3CuGa3", "space_group": "C2/m", "property": "electric field gradients and quadrupole couplings", "method": {"name": "r²SCAN", "program": "dft", "known_error": "In our tests on 74 crystals, 83 quadrupole couplings of various elements lay typically 10% from the measured ones, and within 25% four times in five, though small ones can be far off."}, "notes": ["The gradients are for atoms at rest. Vzz is the tensor's principal value of largest size. A coupling is the size of eQVzz/h, for the isotope's tabulated quadrupole moment Q (Stone, IAEA, INDC(NDS)-0833, 2021). A site's number counts its element's sites in the structure's order."], "structure": {"cell": {"a": 10.003, "b": 4.116, "c": 13.31, "beta": 109.62}, "sites": [["Sc", "4i", 0.0359, 0, 0.3832], ["Sc", "4i", 0.1008, 0, 0.9218], ["Sc", "4i", 0.2364, 0, 0.2266], ["Cu", "4i", 0.2557, 0, 0.6074], ["Ga", "4i", 0.365, 0, 0.4542], ["Ga", "4i", 0.3845, 0, 0.9244], ["Ga", "4i", 0.4733, 0, 0.7659]], "relaxed_in": "r²SCAN", "starting_structure": "a calculated one from the Alexandria database"}, "values": {"sites": {"Sc1": {"Vzz_1e21_V_per_m2": 1.54, "asymmetry": 0.44, "isotope": "45Sc", "quadrupole_coupling_size_MHz": 8.17, "highest_NQR_line_MHz": 1.72}, "Sc2": {"Vzz_1e21_V_per_m2": 0.92, "asymmetry": 0.51, "isotope": "45Sc", "quadrupole_coupling_size_MHz": 4.91, "highest_NQR_line_MHz": 1.02}, "Sc3": {"Vzz_1e21_V_per_m2": 1.66, "asymmetry": 0.71, "isotope": "45Sc", "quadrupole_coupling_size_MHz": 8.82, "highest_NQR_line_MHz": 1.79}, "Cu": {"Vzz_1e21_V_per_m2": 2.96, "asymmetry": 0.11, "Vzz_axis": "towards a neighbouring Ga", "isotope": "63Cu", "quadrupole_coupling_size_MHz": 15.7, "highest_NQR_line_MHz": 7.88}, "Ga1": {"Vzz_1e21_V_per_m2": 5.74, "asymmetry": 0.76, "isotope": "69Ga", "quadrupole_coupling_size_MHz": 23.7, "highest_NQR_line_MHz": 13.0}, "Ga2": {"Vzz_1e21_V_per_m2": 3.3, "asymmetry": 0.76, "isotope": "69Ga", "quadrupole_coupling_size_MHz": 13.7, "highest_NQR_line_MHz": 7.46}, "Ga3": {"Vzz_1e21_V_per_m2": 3.47, "asymmetry": 0.29, "isotope": "69Ga", "quadrupole_coupling_size_MHz": 14.3, "highest_NQR_line_MHz": 7.27}}}, "ground_state": {"method": "r²SCAN", "program": "dft", "energy_above_hull_meV_per_atom": 11, "magnetic_order": "none"}, "notes_on_the_results": {"notes": ["By Löwdin's projections, Cu's d orbitals hold 9.67 electrons, and dxy + dx²−y² − (dxz + dyz)/2 − dz² is −0.02, with z along the axis of Vzz. These counts move charge from anions to cations, so they compare only between sites with like neighbours, and to about 0.03 electron. A positive imbalance makes Vzz more positive, but uneven p orbitals, which aren't counted, often outweigh it.", "At Sc1, Sc2, Sc3, Ga1, Ga2 and Ga3, a coarser mesh of k-points may change the gradient by up to a quarter, or by 0.04 × 10²¹ V/m² where it is small."]}, "run_times": {"this_property": ["r²SCAN single point with electric field gradients, 2 runs (14 atoms): 18 s (400 k-points) and 49 s (800 k-points) on 16 vCPUs.", "r²SCAN single point (14 atoms, 400 k-points): 18 s on 16 vCPUs (AMD EPYC).", "Together these used 23 vCPU-minutes."]}}